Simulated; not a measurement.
{"formula": "AcNpO4", "space_group": "C2/c", "property": "electric field gradients and quadrupole couplings", "method": {"name": "r²SCAN+U (U = 1 eV on Np)", "program": "dft", "known_error": "In our tests on 74 crystals, none a known magnet or with a U, 83 quadrupole couplings lay typically 10% from the measured ones, but small ones can be far off, and in four salts with nearly degenerate d orbitals Fe's Mössbauer splittings were mostly 1.6 to 3 times too large."}, "notes": ["The gradients are for atoms at rest. Vzz is the tensor's principal value of largest size. A coupling is the size of eQVzz/h, for the isotope's tabulated quadrupole moment Q (Stone, IAEA, INDC(NDS)-0833, 2021). A site's number counts its element's sites in the structure's order.", "Spin–orbit coupling is left out, which can move the gradients at and beside Np. In our tests it moved some heavy elements' by next to nothing, and Bi's in Bi₂Se₃ by over half.", "We haven't compared a gradient at Ac with measurement, so the known error doesn't cover it.", "The gradients are those of the magnetic state, whose order, uneven filling of the orbitals or slight distortion can give a site a gradient or an asymmetry that the structure's symmetry forbids. Where it makes a site's atoms differ, the largest is given. An NQR line leaves out the hyperfine field of that order, which would split it.", "The remaining notes are on the crystal's structure and ground state.", "The ground state's moments on neptunium are the spins alone, without the orbital moments that spin–orbit coupling brings. The real moments on neptunium, and their order, may be quite different, or they may vanish.", "r²SCAN+U can choose the wrong magnetic order, or give one to a crystal that really has none."], "caution": "Some of these results are doubtful; see the notes after them.", "structure": {"cell": {"a": 7.587, "b": 11.463, "c": 5.632, "beta": 129.58}, "sites": [["Ac", "4e", 0, 0.1305, 0.25], ["Np", "4e", 0, 0.6041, 0.25], ["O", "8f", 0.1675, 0.2759, 0.6887], ["O", "8f", 0.2192, 0.4844, 0.2461]], "relaxed_in": "r²SCAN+U (U = 1 eV on Np)", "starting_structure": "a calculated one from the Open Quantum Materials Database"}, "values": {"sites": {"Ac": {"Vzz_1e21_V_per_m2": -17.2, "asymmetry": 0.13}, "Np": {"Vzz_1e21_V_per_m2": null}, "O1": {"Vzz_1e21_V_per_m2": -1.81, "asymmetry": 0.79, "Vzz_axis": "at 87° to its shortest bond (to Np)", "isotope": "17O", "quadrupole_coupling_size_MHz": 1.12, "highest_NQR_line_MHz": 0.306}, "O2": {"Vzz_1e21_V_per_m2": -2.22, "asymmetry": 0.71, "Vzz_axis": "at 81° to its shortest bond (to Np)", "isotope": "17O", "quadrupole_coupling_size_MHz": 1.38, "highest_NQR_line_MHz": 0.382}}}, "ground_state": {"method": "r²SCAN+U", "program": "dft", "energy_above_hull_meV_per_atom": 36, "magnetic_order": "ferromagnetic", "kind_of_order_is_decided_in_this_method": false}, "notes_on_the_results": {"notes": ["In 10²¹ V/m², Vzz comes out as +51.5 (asymmetry 0.95) at Np. That isn't given as a value, since the f shell may be partly filled, and this calculation can't be relied on for which of its orbitals are filled.", "By Löwdin's projections, O1's p orbital along the axis of Vzz holds 1.63 electrons, and the two across it 1.57 each on average; O2's p orbital along the axis of Vzz holds 1.64 electrons, and the two across it 1.58 each on average. These counts move charge from anions to cations, so they compare only between sites with like neighbours, and to about 0.03 electron. In our tests an imbalance of under 0.2 electron followed the gradient poorly.", "Where the asymmetry is near 1, Vzz's sign and axis say little.", "The remaining notes are on the crystal's structure and ground state.", "The crystal lies 36 meV per atom above another structure of this formula, one from our own calculations in space group C2/c too but with its atoms arranged differently.", "The magnetic order is undecided, since the lowest states are too close to rank with confidence.", "The gap depends on the order: in r²SCAN+U and on the same k-points, another state, with opposed spins and no net moment, has a gap that is 0.11 eV wider.", "The electrons with a U may settle in several states, and this is the lowest that a search found in this cell."]}, "run_times": {"this_property": ["r²SCAN+U single point with electric field gradients (12 atoms, 288 k-points, spin-polarised): 1.8 min on 16 vCPUs (Intel Xeon).", "r²SCAN+U single point (12 atoms, 288 k-points, spin-polarised): 91 s on 16 vCPUs (Intel Xeon).", "Together these used 52 vCPU-minutes."]}}